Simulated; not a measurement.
{"formula": "NaHg2InS4", "space_group": "I-42m", "property": "refractive index and optical absorption", "method": {"name": "r²SCAN+rVV10 by independent particles, moved to HSE06's gap, without excitons, local fields, phonons or spin–orbit coupling", "program": "dft", "known_error": "In our tests on 54 crystals with direct gaps over 1.2 eV, it missed the refractive index measured below the gap by 3% on average, while Abbe numbers were about a quarter too high, and absorption near the edge was often only half the measured."}, "notes": ["If p, d or f levels of Hg form a band edge, spin–orbit coupling mixes them, which can shrink the spread between polarisations.", "The onsets share the error of HSE06's gap. In our tests on 150 semiconductors to which it gave 1 to 4 eV, HSE06 missed the measured gap by 0.3 eV on average, and was up to about 1 eV too narrow in ionic ones.", "The remaining notes are on the crystal's structure and ground state.", "Without spin–orbit coupling, a narrow gap in r²SCAN+rVV10 of a compound of Sb, Te, Hg or Tl can be too wide as well as too narrow."], "structure": {"cell": {"a": 6.113, "c": 11.075}, "sites": [["Na", "2a", 0, 0, 0], ["Hg", "4d", 0, 0.5, 0.25], ["In", "2b", 0, 0, 0.5], ["S", "8i", 0.2351, 0.2351, 0.3744]], "relaxed_in": "r²SCAN+rVV10", "starting_structure": "a calculated one from the Alexandria database"}, "values": {"refractive_index_at_long_wavelengths": 2.44, "electronic_permittivity": 5.95, "refractive_index_at_589_nm": 2.69, "refractive_index_at_589_nm_by_polarisation": {"across c": 2.74, "along c": 2.61}, "birefringence_at_long_wavelengths": 0.059, "birefringence_at_589_nm": 0.127, "abbe_number": null, "onset_of_direct_absorption_at_1_per_μm_eV": 1.68, "onset_above_band_gap_eV": 0.1, "onset_of_direct_absorption_at_10_per_μm_eV": 2.74, "direct_absorption_at_589_nm_per_μm": 5.9, "efficiency_of_an_ideal_solar_cell_0.5_μm_thick_by_direct_absorption_percent": 28.0}, "ground_state": {"method": "r²SCAN+rVV10", "program": "dft", "energy_above_hull_meV_per_atom": 71, "magnetic_order": "none"}, "notes_on_the_results": {"notes": ["Every transition is moved up by 0.61 eV, which makes the least direct gap 1.57 eV, as in HSE06. That is also its band gap.", "The transition across r²SCAN+rVV10's least direct gap, at Γ, is allowed: its Kane energy 2|p|²/m is 2.00 eV, as a mean over polarisations (0.00 across c and 6.0 along c). Another strong transition lies only 0.14 eV higher, and isn't counted.", "Some polarisation reaches 1 per μm at 1.59 eV, and at 1.73 eV all of them do, a spread of 0.14 eV. By axis, it is first reached at 1.73 eV across c and 1.59 eV along c.", "Up to 9 eV, the mean ε₂, smoothed by 0.1 eV, has peaks of 5.8 at 3.7 eV, 6.4 at 6.6 eV and 6.6 at 8.2 eV.", "Light of 589 nm lies above the direct gap, so the index there is the real part of a complex one, which we haven't tested and which can change fast with the wavelength. The mean index doesn't rise from 656 nm to 486, where it is 2.73 and 2.68, so it has no Abbe number.", "Sunlight (AM1.5G) offers 26.4 mA/cm² above the band gap of 1.57 eV, of which a film 500 nm thick on a mirror, with no reflection at its front, absorbs 23.9. With only the radiative loss of a perfect absorber with that gap, a film's efficiency would be 28.0%."]}, "run_times": {"this_property": ["HSE06 single point with band energies (8 atoms, 75 k-points, bands at 1 k-point): 18 s on 16 vCPUs (Intel Xeon).", "r²SCAN+rVV10 single point with independent-particle optics (8 atoms, 144 k-points, 36-point k-mesh for the optics, 81 bands, k·p interpolation between the k-points): 60 s on 4 vCPUs (Intel Xeon).", "r²SCAN+rVV10 single point with independent-particle optics (8 atoms, 144 k-points, 1 k-point for the optics, 13 empty bands): 51 s on 4 vCPUs (Intel Xeon).", "Together these used 12 vCPU-minutes."]}}